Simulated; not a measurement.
{"formula": "Y3ZrIr4", "space_group": "P4/mmm", "property": "Bader charges", "method": {"name": "r²SCAN, with Bader's analysis of the density", "program": "our DFT code", "known_error": "In our tests on over 100 crystals, our DFT code's and VASP's mean charges of an element differed by 0.01 e in the median, and by about 0.3 e at most, in perchlorates, where our DFT code's match a calculation with all the electrons."}, "notes": ["A Bader charge is not an oxidation state: in a salt it's usually smaller, and in an alloy it also counts how the atoms share the space.", "Our own script averages the atoms' charges, and gives any maximum of the density on a bond between two like atoms of a non-metal or metalloid to those atoms.", "Electrons between the atoms, as in an electride, count as an atom's unless the density has a maximum there.", "The values leave out spin–orbit coupling."], "structure": {"cell": {"a": 3.317, "c": 14.146}, "sites": [["Y", "1a", 0, 0, 0], ["Y", "2g", 0, 0, 0.2526], ["Zr", "1b", 0, 0, 0.5], ["Ir", "2h", 0.5, 0.5, 0.1283], ["Ir", "2h", 0.5, 0.5, 0.3906]], "relaxed_in": "r²SCAN", "starting_structure": "a calculated one from the Alexandria database"}, "values": {"mean_charges_e": {"Y": 1.69, "Zr": 1.79, "Ir": -1.72}, "mean_basin_volumes_Å3": {"Y": 13.8, "Zr": 12.3, "Ir": 25.5}}, "ground_state": {"method": "r²SCAN", "program": "our DFT code", "energy_above_hull_meV_per_atom": 24, "magnetic_order": "none"}, "run_times": {"this_property": ["Our DFT code, r²SCAN single point with Bader charges (8 atoms, 576 k-points): 20 s on 4 vCPUs (AMD EPYC)."]}}